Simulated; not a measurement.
{"formula": "KAsF6", "space_group": "R-3m", "property": "point defect", "of": {"defect": "interstitial K"}, "method": {"name": "r²SCAN supercell at one k-point, searched from several starting structures in PBEsol, corrected for its size, and set against HSE06's band edges", "program": "VASP 6.6.1, with our DFT code for the band edges and the permittivity, and pydefect 0.10.1 for the correction"}, "notes": ["Charges from +1 to −1 were calculated, in a supercell of 64 atoms whose images lie 9.8 Å apart. There, at one mean-value k-point, away from Γ, VASP relaxed five defect structures with PBEsol, and then, with r²SCAN, the best at each charge that the defect held. A relaxation stops, often at its first step in the second functional, once it is predicted to gain under 4 meV more in the first or 8 meV in the second, and that gain is counted. One that runs out of steps may have up to 50 meV left. The size correction (after Kumagai and Oba) uses a static permittivity of 4.6 to 5.3 by axis.", "Only its likeliest places were calculated, so a lower one may have been missed. Only the nearest neighbours are listed, so longer bonds may be left out.", "The remaining notes are on the crystal's structure and ground state.", "A measured crystal that otherwise matches it is reported with a distortion to a lower symmetry, which the calculated one lacks.", "The gap of a halide in r²SCAN is typically 25 to 35% too narrow, by our tests."], "caution": "Some of these results are doubtful; see the notes after them.", "structure": {"cell": {"a": 7.376, "c": 7.153}, "sites": [["K", "3a", 0, 0, 0], ["As", "3b", 0, 0, 0.5], ["F", "18h", 0.1104, 0.8896, 0.6424]], "relaxed_in": "r²SCAN", "starting_structure": "a calculated one from the Materials Project"}, "values": {"stable_charges": null, "transition_levels": null, "formation_energy_with_fermi_level_at_valence_band_top_eV": null, "formation_energy_with_fermi_level_in_mid_gap_eV": null}, "ground_state": {"method": "r²SCAN", "program": "our DFT code", "energy_above_hull_meV_per_atom": 0, "magnetic_order": "none"}, "notes_on_the_results": {"notes": ["The band edges are HSE06's, by our DFT code, 8.0 eV apart. Aligned by the mean electrostatic potential, HSE06's valence-band top lies 1.17 eV below r²SCAN's, and its conduction-band bottom 0.51 eV above r²SCAN's, whose gap is 6.28 eV with the supercell's settings. Unless it is said below, a deep level stays put while those edges move, so its depth changes by that edge's shift.", "The defect's levels aren't settled, since at a charge of +1, 0 and −1 the whole cell rearranged. Started from the same rearrangement, the perfect supercell gains nothing that matters in PBEsol, so the rearrangement is the defect's own, and reaches too far for this cell.", "The study goes on without counting those runs of the defect, so none of the numbers below is settled. That leaves no calculated state at a charge of +1, though one there may be stable. It may lie far lower, so any formation energy below may be far too high, and any charge beyond those that were calculated is a guess. As the Fermi level rises through the gap, the defect's charge goes from 0 to −1. (0/−1) lies 6.58 eV above the valence-band top and 1.38 eV below the conduction-band bottom: its hole traps itself on and around one As (one with 4 F neighbours). That comes from the closed shell's own orbital, counted from the band edge, which avoids the self-interaction that spreads such a carrier. This level moves with that edge, so HSE06's shift is no part of its depth. In our tests a carrier that spreads this far over its neighbours came out 0.2 to 0.3 eV too deep in a cell of the usual size.", "At a charge of −1, it has 8 F at 2.39 to 2.82 Å and 1 As at 2.77 Å, and one F atom has moved 0.9 Å away from it. At a charge of 0 the defect has the trapped hole. 31% of its orbital is on one As, with 52% in all on five F nearby. The As's 4 bonds to F, of 1.82 to 2.16 Å, shorten by between 0.02 and 0.18 Å. The As moves 0.27 Å relative to those neighbours.", "Formation energy, not settled: 3.60 eV with the Fermi level in mid-gap (3.60 eV at the valence-band top and 2.22 eV at the conduction-band bottom), under the conditions of growth that favour the defect most, with a chemical potential, counted from the element at 0 K, of −3.13 eV for K, in equilibrium with solid K₂AsF₅ (structure by analogy) and solid KF from the Materials Project. Under the conditions that favour it least, it costs 3.62 eV more.", "At a charge of 0 the defect can capture an electron from the conduction-band bottom, which frees 1.38 eV. Its luminescence isn't settled, since its levels aren't, so these numbers are only for information. The atoms then move, by 11.3 amu^½ Å in mass-weighted distance, and give 0.99 eV to phonons, so the emission peaks at 0.39 eV. Of that relaxation, 0.43 eV is the correction for the cell's size, mostly for the ions' polarisation beyond it. The motion and its forces are only those within the cell. By the forces that set off that motion, the phonons' mean energy is 57 meV, and so the Huang–Rhys factor is 18. That makes the band 0.56 eV wide at half its height in the cold, and 0.62 eV at 300 K. The two states' parabolas cross 0.04 eV up, which is the classical barrier to capture without light. Any error in HSE06's gap passes into these energies.", "At a charge of +1, 0 and −1 at least one starting structure didn't settle, or rearranged the whole cell, and is left out. At a charge of −1 the defect has more electrons than its kind usually holds. The extra electrons may be trapped on the host's atoms beside it, and no run shows whether they would be lower if trapped far away.", "These further numbers aren't settled. States at a charge of +1, 0 and −1 aren't counted, since the whole cell rearranged. If they are counted, then by r²SCAN's own states, at +1, 0 and −1, without the trapped one, (+1/−1) lies 1.48 eV below the conduction-band bottom, and the uncounted state at a charge of 0 misses being stable by 0.31 eV. The formation energy in mid-gap is then 0.69 eV, under the conditions of growth that favour the defect most.", "Another form of this crystal is 2 meV per atom lower, so this one may be unstable to a distortion that this supercell can't hold."], "on_the_method": {"known_error": "This sort of defect wasn't checked systematically, but donors' levels deeper than 0.1 eV were 0.4 eV from measured ones on average, and anion vacancies' 0.6 eV; formation energies were 0.5 eV off for Schottky and Frenkel pairs, nearly all in halides, and a like calculation of neutral oxygen vacancies was 0.8 eV off."}}, "run_times": {"this_property": ["Our DFT code, r²SCAN single point (8 atoms, 100 k-points): 7 s on 4 vCPUs (AMD EPYC).", "Our DFT code, HSE06 single point (8 atoms, 54 k-points): 8 s on 16 vCPUs (AMD EPYC).", "Our DFT code, r²SCAN single point with band energies (8 atoms, 160 k-points, bands at 4 k-points): 10 s on 4 vCPUs (AMD EPYC).", "Our DFT code, r²SCAN DFPT Γ-point phonons, permittivity and Born charges with their ground state (8 atoms, 100 k-points, further k-points of its own for the field's response): 16 s on 16 vCPUs (AMD EPYC).", "pydefect, finite-size charge corrections, 16 runs: 2 to 6 s each on 4 vCPUs (AMD EPYC), summing to 55 s.", "Its runs, timed or not, include those on the perfect crystal, and any on an element, but not those behind its hull of competing phases."]}}